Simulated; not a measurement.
{"formula": "PSe", "space_group": "P2_1/c", "property": "large polarons", "method": {"name": "r²SCAN+rVV10, by Fröhlich's model and Feynman's solution of it, from the band masses, the Born charges and the vibrations at Γ, with the response to a field in r²SCAN", "program": "dft", "known_error": "In our tests on six simple semiconductors and halides, the electrons' coupling lay within 20% of the value that follows from measurements in five (listed by Devreese, arXiv:cond-mat/0004497) and was half of it in CuCl (whose measured phonon we took from memory), and holes, edges of d or f bands and compounds of Pb, Bi or Po weren't tested."}, "notes": ["Spin–orbit coupling is left out. Where an edge is made of the levels of Se, other than s levels, it can change that carrier's mass severalfold, and the other values change with the mass.", "Masses are in electron masses, at the polar phonons' energy from each band edge, and α is the Fröhlich coupling. The model leaves out short-range forces, which can trap a carrier whatever its α.", "Here k is in the reciprocal vectors of the cell that is given.", "The remaining notes are on the crystal's structure and ground state.", "The gap in r²SCAN+rVV10 is typically 20 to 30% too narrow, by our tests."], "caution": "The crystal's structure or ground state is in some doubt; see the notes after the results.", "structure": {"cell": {"a": 11.145, "b": 7.328, "c": 11.443, "beta": 115.52}, "sites": [["P", "4e", 0.17, 0.1941, 0.2413], ["P", "4e", 0.1747, 0.6295, 0.3061], ["P", "4e", 0.2648, 0.0062, 0.1565], ["P", "4e", 0.3271, 0.6922, 0.9467], ["Se", "4e", 0.1059, 0.7141, 0.6149], ["Se", "4e", 0.1945, 0.0521, 0.428], ["Se", "4e", 0.3274, 0.0801, 0.8069], ["Se", "4e", 0.4393, 0.6078, 0.8308]], "relaxed_in": "r²SCAN+rVV10", "starting_structure": "a calculated one from the Materials Project"}, "values": {"electron_frohlich_coupling": 0.278, "electron_polaron_binding_meV": 8.7, "electron_polaron_mass_m_e": 1.0, "hole_frohlich_coupling": null, "hole_polaron_binding_meV": null, "hole_polaron_mass_m_e": null, "mean_longitudinal_polar_phonon_meV": 32}, "ground_state": {"method": "r²SCAN+rVV10", "program": "dft", "energy_above_hull_meV_per_atom": 0, "magnetic_order": "none"}, "notes_on_the_results": {"notes": ["ε∞ is 6.17 and ε₀ is 6.86, and 1/ε∞ − 1/ε₀, as a mean over directions, is 0.0142. The longitudinal polar modes that screen most lie between 17 and 45 meV.", "Electrons, at a point near k = (0.33, 0.29, 0.1): the conductivity mass is 0.96, and α uses ⟨√m⟩² = 0.94. Summed over the polar modes, α is 0.28, and with a mean phonon of 31 meV the length √(ħ/2mω) is 11.4 Å. The polaron is bound by 8.7 meV, and its mass is 1.0. With the band's anisotropy, the coupling adds to the polaron's mass, to first order, as α = 0.36 would in a round band. By direction and band, the masses run from about 0.49 to 3.1 or more, so one mass stands for them only roughly.", "Holes, at a point near k = (0.23, 0, 0.36): the conductivity mass is 3.4, and α uses ⟨√m⟩² = 5.9. Summed over the polar modes, α is 0.75, and with a mean phonon of 33 meV the length √(ħ/2mω) is 4.5 Å. The polaron is bound by 24.6 meV, and its mass is 4.1. With the band's anisotropy, the coupling adds to the polaron's mass, to first order, as α = 0.98 would in a round band. By direction and band, the masses run from about 2.4 to 25 or more, so one mass stands for them only roughly. So heavy a carrier, with so short a length, may really be a small polaron, which this model doesn't describe. Many carriers would lie further from the edge than the band was followed, so the conductivity mass and the polaron's mass are rough. None of these numbers for the holes counts as a value, since in some directions their band turns back short of the energy at which its mass is fitted, so that the fitted masses jump from one direction to the next, and since in r²SCAN+rVV10 another valley at Γ, or a flat stretch of the band, lies within 0.05 eV of their edge, and the model leaves that out.", "Each band within 0.12 eV of an edge is calculated out to 0.4 Å⁻¹ from it, and interpolated smoothly between the calculated directions. The conductivity mass is from the carriers' mean squared speed in those bands, by Boltzmann's weights. Their kT is set to two fifths of the phonons' energy, so that a parabolic band's current would be carried at that energy.", "For the coupling and the range of masses, a band is taken as a parabola in each direction, which understates α and the polaron's mass where it flattens further out. Where it doesn't reach the phonons' energy, the parabola is fitted where it comes nearest to that, and is rough. In the coupling, a split-off band counts by its Boltzmann factor at 300 K, or is left out if it's over 0.04 eV away and flat in some direction. A polaron's mass is the conductivity mass times the factor that Feynman's whole solution gives for the ellipsoid that best fits its band.", "The remaining notes are on the crystal's structure and ground state.", "Learned potentials relaxed some other structures of this formula and put them higher, and DFT didn't calculate them, so one may still be lower."]}, "run_times": {"this_property": ["r²SCAN+rVV10 finite-difference Γ-point phonons with their ground state (32 atoms, 24 k-points): 16 min on 16 vCPUs (Intel Xeon 6975P-C).", "r²SCAN DFPT permittivity and Born charges with their ground state (32 atoms, 24 k-points, further k-points of its own for the field's response): 85 s on 16 vCPUs (AMD EPYC).", "r²SCAN+rVV10 single point with band energies, 4 runs (32 atoms, 12 k-points): from 6 s (bands at 1 k-point) to 3.2 min (bands at 393 k-points) on 16 vCPUs, summing to 5.0 min.", "r²SCAN+rVV10 single point with band energies, 2 runs (32 atoms, 12 k-points): 30 s (bands at 1 k-point) and 33 s (bands at 5 k-points) on 4 vCPUs (Intel Xeon).", "r²SCAN+rVV10 single point with band energies (32 atoms, 12 k-points, bands at 393 k-points): 6.5 min on 16 vCPUs (Intel Xeon).", "Together these used 7.8 vCPU-hours."]}}